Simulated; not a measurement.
{"fragment": "H", "formula": "H", "covered_by": "(Cp)*, 6 in the cell, or 3.6 a nm²", "abbreviations": {"Cp": "cyclopentadienyl, C5H5"}, "face": "tetragonal MoSi₂(112)", "about": "Part of a network of reactions for the thermal atomic layer deposition of MoSi2 on itself. The slab was cut from the crystal at rev-vdW-DF2's lattice (a = 3.215, c = 7.867 Å), and is 8.3 Å thick, with its lowest 57% of atoms held and Si outermost. In rev-vdW-DF2 it had the lowest surface energy of 19 endings of 9 low-index faces that aren't polar, each in its smallest cell, at chemical potentials midway between those of the film's equilibria with its two neighbouring solids. In rev-vdW-DF2's tests of this slab with Cl, CO and an adatom, a finer k-mesh than the energies' moved an energy of adsorption by up to 0.02 eV (1.8%), a wider cell (where the site was the same) by 0.03 eV (2.3%), and more held layers by 0.09 eV (7.4%), where the percentages are of those energies' mean size. Its outer atoms shift off their symmetric places, in patterns that lie within 0.02 eV a cell of one another. The film is taken to be this form of the crystal, though it may grow in another, or be amorphous.", "method": "Plane-wave PAW DFT in our DFT code. rev-vdW-DF2 made the structures and vibrations, from starts that learned potentials proposed, and r²SCAN+rVV10, optB88-vdW and RPBE are single points on those structures. optB88-vdW is close kin to rev-vdW-DF2, so their agreement shows little. RPBE has no dispersion, so it binds large fragments too weakly, to the slab and to each other. A star marks what is adsorbed. Energies are electronic, with no zero-point energy unless they say so. PET-MAD ran with D3 dispersion. The slab is Mo32Si80, with its lowest 64 atoms held, in a cell of 1.65 nm² by 27.5 Å, with a dipole correction. Its k-mesh is 2×2 shifted for structures and 2×2 shifted for energies, which are extrapolated from a Gaussian smearing of 0.2 eV. Each energy had a search for lower electronic states. rev-vdW-DF2's also tested for a magnet, and the other methods have spin only where it found one. In a bond or a structure the slab's atoms are marked (s) and the layer's (l), and z is from the slab's highest atom under the layer alone. Atoms count as bonded within 1.22 times the sum of their covalent radii plus 0.1 Å, and hollows of different stacking aren't told apart. Wavenumbers are with the slab held still, so by the reduced mass the stretch of a bond to one of its atoms is too low, by up to about half where that atom is much the lighter. The layer is held still too, so the stretch of a heavy atom's bond to one of its light atoms can be several times too low. The layer's copies are spectators, and whatever the equation names is added to them. Every structure has that same count, which stay whole on the slab but are arranged anew, and its energy is taken against the layer alone, as its own search arranged it, which needn't be the lowest way. What is added can squeeze the spectators into the rest of a small cell, which can cost more than on a wide face at this coverage. Only a metal atom that is added, bare or in a complex, may bond to spectators, and not if one of its ligands is their like. Any other bond to one counts as another species, and so as another step. Whether such a layer would form, or last at a process's temperature, isn't tested here.", "the_layer_alone_in_rev-vdW-DF2": {"copies_by_their_bonds": {"C to 1 Si": 6}}, "known_errors": ["Against 9 binding energies of H, O and small molecules on Ru, Rh and Ir, derived from measurements, the mean absolute error was 0.33 eV (29% of the mean size) in rev-vdW-DF2, 0.49 (43%) in r²SCAN+rVV10, 0.33 (29%) in optB88-vdW and 0.29 (25%) in RPBE. In rev-vdW-DF2, all of them were too strong. RPBE's error is mostly that of NH₃ and two alkanes, which it binds too weakly or not at all. In rev-vdW-DF2, 7 differences between them of over 0.2 eV (0.61 on average) were 25% off, and 100% had the right sign. So rev-vdW-DF2 missed our pass mark (0.2 eV and 25%, with differences under 50% off and 85% right in sign). Trends between faces are barely tested. No measured case had a halogen, a precursor or a large ligand, or was on Mo or a compound.", "That check is of clean faces. Among spectators only two values were checked, water's binding among O on Ru and CO's barrier to burning among O on Rh (with 0.44 of a layer, against the measured 0.5), and the mean absolute error was 0.18 eV (20% of the mean size) in rev-vdW-DF2, 0.33 (37%) in r²SCAN+rVV10, 0.18 (21%) in optB88-vdW and 0.27 (30%) in RPBE. These are too few for a pass.", "A lower arrangement may exist. A fragment that is no step's reactant has seldom had such a start.", "Of 161 random states and tops on covered faces, a search twice as long from another seed found one lower by over 0.1 eV for 29 (18%), by 1.12 eV at most, and only a higher one for 25. It found one for 1 of the 2 that had none.", "In 14 random cases with no spin in the narrower cells, VASP's r²SCAN+rVV10 gave the saddles' heights over their two ends within 0.008 eV of this program's on average (1.0% of their mean size), and 0.04 eV at worst."], "search": "The learned potential PET-MAD relaxed 72 starts, and then 32 changes to the lowest. Some were set aside, as it bonded to a spectator (12 starts); a spectator broke up (2 starts). Another learned potential relaxed the lowest again. DFT relaxed 4 of the proposed structures.", "reaction": "0.5 H2(g) → H*", "its_energy_eV": {"covered": {"rev-vdW-DF2": -0.22, "r²SCAN+rVV10": -0.29, "optB88-vdW": -0.19, "RPBE": -0.08, "range": "0.21 eV, 108% of their mean size (0.10 eV without RPBE)", "signs": "agree"}, "clean": {"rev-vdW-DF2": -0.52, "r²SCAN+rVV10": -0.62, "optB88-vdW": -0.54, "RPBE": -0.47}}, "rise_from_the_clean_face_eV": {"rev-vdW-DF2": 0.3, "r²SCAN+rVV10": 0.33, "optB88-vdW": 0.34, "RPBE": 0.39, "range": "0.09 eV, 26% of their mean size (0.04 eV without RPBE)", "signs": "agree"}, "in_rev-vdW-DF2": {"bonded": "H to 1 Mo", "bonded_on_the_clean_face": "H to 1 Si", "bonds_to_the_slab_Å": {"H1–Mo(s)": [1.75]}, "bader_charge_e": -0.32, "work_function_eV": {"the_layer_alone": 4.54, "with_it": 4.52}, "wavenumbers_cm-1": "413 560 1764", "to_the_nearest_spectators_Å": ["H1–C(l) 2.52", "H1–C(l) 2.80", "H1–H(l) 3.38"], "structure_Å": "H1 0.00 0.00 0.47; Mo(s) -0.20 -0.33 -1.24; C(l) 1.62 1.23 1.95; C(l) -1.54 -0.76 2.68; H(l) -1.79 2.28 2.21"}, "notes": ["Some of the clean face's values are from a cell of another width."], "run_times": ["a search for a fragment's layers with the learned potential PET-MAD (212 atoms): 7,600 s on 16 vCPUs (AMD EPYC).", "anneals by molecular dynamics, and relaxations with a learned potential, and not DFT (172 atoms): 122 s on one shared H100.", "relaxations with a learned potential, and not DFT, 2 runs (172 to 173 atoms): 2 to 3 s each on one shared H100.", "rev-vdW-DF2 relaxation of a slab in our DFT code, 9 runs (172 to 173 atoms): 326 to 2,004 s each on 16 vCPUs (AMD EPYC, Intel Xeon).", "rev-vdW-DF2 single point on a slab in our DFT code, with a search for lower electronic states, 4 runs (172 to 173 atoms): 104 to 407 s each on 16 vCPUs (AMD EPYC, Intel Xeon).", "a search for a fragment's poses with the learned potential PET-MAD (113 atoms): 152 s on 16 vCPUs (Intel Xeon).", "a search for a fragment's poses among spectators with the learned potential PET-MAD (173 atoms): 1,056 s on 16 vCPUs (AMD EPYC).", "r²SCAN+rVV10 single point on a slab in our DFT code, with a search for lower electronic states, 2 runs (172 to 173 atoms): 201 to 301 s each on 16 vCPUs (AMD EPYC, Intel Xeon).", "optB88-vdW single point on a slab in our DFT code, with a search for lower electronic states, 2 runs (172 to 173 atoms): 59 to 65 s each on 16 vCPUs (AMD EPYC, Intel Xeon).", "RPBE single point on a slab in our DFT code, with a search for lower electronic states, 2 runs (172 to 173 atoms): 56 to 59 s each on 16 vCPUs (AMD EPYC, Intel Xeon).", "rev-vdW-DF2 force constants of an adsorbate by finite differences in our DFT code (173 atoms): 125 s on 16 vCPUs (AMD EPYC)."]}